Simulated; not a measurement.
{"formula": "BaRuIn3", "space_group": "Pm-3m", "property": "electric field gradients and quadrupole couplings", "method": {"name": "r²SCAN", "program": "dft", "known_error": "In our tests on 74 crystals, none a known magnet or with a U, 83 quadrupole couplings lay typically 10% from the measured ones, but small ones can be far off, and in four salts with nearly degenerate d orbitals Fe's Mössbauer splittings were mostly 1.6 to 3 times too large."}, "notes": ["The gradients are for atoms at rest. Vzz is the tensor's principal value of largest size. A coupling is the size of eQVzz/h, for the isotope's tabulated quadrupole moment Q (Stone, IAEA, INDC(NDS)-0833, 2021).", "Spin–orbit coupling is left out, which can move the gradients at and beside In. In our tests it moved some heavy elements' by next to nothing, and Bi's in Bi₂Se₃ by over half.", "The gradients are those of the magnetic state, whose order, uneven filling of the orbitals or slight distortion can give a site a gradient or an asymmetry that the structure's symmetry forbids. Where it makes a site's atoms differ, the largest is given. An NQR line leaves out the hyperfine field of that order, which would split it."], "caution": "The crystal's structure or ground state is in some doubt; see the notes after the results.", "structure": {"cell": {"a": 5.186}, "sites": [["Ba", "1a", 0, 0, 0], ["Ru", "1b", 0.5, 0.5, 0.5], ["In", "3c", 0, 0.5, 0.5]], "relaxed_in": "r²SCAN", "starting_structure": "a calculated one from the Alexandria database"}, "values": {"sites": {"Ba": {"Vzz_1e21_V_per_m2": 0.0}, "Ru": {"Vzz_1e21_V_per_m2": 0.0}, "In": {"Vzz_1e21_V_per_m2": -31.7, "asymmetry": 0.0, "Vzz_axis": "along ⟨100⟩ (towards a neighbouring Ru)", "isotope": "115In", "quadrupole_coupling_size_MHz": 591, "highest_NQR_line_MHz": 98.5}}}, "ground_state": {"method": "r²SCAN", "program": "dft", "energy_above_hull_meV_per_atom": 63, "magnetic_order": "ferromagnetic"}, "notes_on_the_results": {"notes": ["Among the atoms of In, Vzz lies along 3 different directions.", "By Löwdin's projections, In's p orbital along the axis of Vzz holds 0.80 electrons, and the two across it 0.54 each on average. These counts move charge from anions to cations, so they compare only between sites with like neighbours, and to about 0.03 electron. In our tests such counts followed large changes of a gradient, but not always those of about 10%.", "The remaining notes are on the crystal's structure and ground state.", "DFT often gives a metal weak moments that the real one lacks, so this one's may not be real."]}, "run_times": {"this_property": ["r²SCAN single point with electric field gradients, 2 runs (5 atoms, spin-polarised): 41 s (1,372 k-points) and 71 s (2,916 k-points) on 4 vCPUs (AMD EPYC).", "r²SCAN single point (5 atoms, 686 k-points, spin-polarised): 24 s on 4 vCPUs (AMD EPYC).", "Together these used 9.1 vCPU-minutes."]}}